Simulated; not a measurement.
{"formula": "BaFe12O19", "space_group": "P6_3/mmc", "property": "the paramagnet's gap, local moments and mass enhancement, from its d electrons' repulsion", "method": {"name": "DFT+DMFT, starting from the crystal as relaxed in r²SCAN+U (U = 2.5 eV on Fe)", "program": "w2dynamics 1.1.5; Quantum ESPRESSO 7.5; TRIQS 4.0.2", "settings": {"double_counting": "following", "kelvin": 600, "anion_u": true}, "run_in": "PBEsol+DMFT at 600 K", "by_quantity": ["band gap: PBEsol+DMFT at 600 K, paramagnetic"], "in_general": "Dynamical mean-field theory solves open d shells' density–density repulsion by quantum Monte Carlo, without magnetic order, spin–orbit coupling or correlations between atoms. It starts from DFT, with a fixed U lowering anions' p levels. U is from linear response (±0.5 eV), and J 70% of the atom's. Gaps are mostly within 1 eV of measurement (Fe₂O₃'s is nearly doubled), γ within about threefold. Some Mott insulators stay metallic. Its bands are r²SCAN's, or PBEsol's if that loop fails, lets a d count run away or loses a high spin. In our tests its gaps on r²SCAN's and PBEsol's bands differed by up to about 0.8 eV, either way. On r²SCAN's its γ was lower in 9 of 10 metals, typically by 15%, and so further below measurement in 8. On r²SCAN's bands over a third of the high-spin oxides of Mn, Fe and Co didn't settle, and so got no values. On PBEsol's, the fluoride MnF₂'s gap is 2 to 4 eV too narrow. Quantum ESPRESSO gives the bands and U. TRIQS gives the orbitals and lattice sums, and w2dynamics the Monte Carlo, which TRIQS repeats. Our own scripts run the loop, fit the self-energy, and derive gaps, masses and γ.", "caveats": ["A broad band may give none, though it holds many states. The gap is found from a self-energy that is continued from imaginary frequencies, so gaps that differ by under about 0.4 eV may differ only by noise.", "Hund's coupling, the double counting and the use of a U on anions were chosen here to suit measured gaps, masses and heat capacities, perhaps including this crystal's."]}, "values": {"paramagnet's_state_by_DMFT_(insulator_semimetal_bad_metal_damped_metal_or_Fermi_liquid)": "insulator", "paramagnet's_gap_by_DMFT_in_eV": 3.6, "magnetic_ions'_share_of_the_states_at_the_poorer_edge_of_the_gap_by_DMFT_taken_as_0_if_there_is_no_gap_or_a_wide_band_sets_it_in_%": 41, "mass_enhancement_by_DMFT": null, "electronic_heat_capacity_coefficient_γ_by_DMFT_per_formula_unit_in_mJ/(mol_K²)": null, "paramagnet's_largest_lasting_local_moment_along_one_axis_by_DMFT_in_μB": 4.7, "largest_instantaneous_local_moment_along_one_axis_by_DMFT_in_μB": 4.74}, "structure": {"cell": {"a": 5.912, "c": 23.184}, "sites": [["Ba", "2c", "1/3", "2/3", 0.25], ["Fe", "2a", 0, 0, 0], ["Fe", "2b", 0, 0, 0.25], ["Fe", "4f", "1/3", "2/3", 0.5273], ["Fe", "4f", "1/3", "2/3", 0.6904], ["Fe", "12k", 0.1686, 0.3372, 0.1083], ["O", "4e", 0, 0, 0.1514], ["O", "4f", "1/3", "2/3", 0.0548], ["O", "6h", 0.818, 0.636, 0.25], ["O", "12k", 0.1566, 0.3132, 0.5521], ["O", "12k", 0.4977, -0.0046, 0.1494]], "relaxed_in": "r²SCAN+U (U = 2.5 eV on Fe)", "starting_structure": "a measured one from the Crystallography Open Database"}, "notes_on_the_results": {"notes": ["DFT+DMFT of the paramagnet at 600 K, by w2dynamics and TRIQS on Quantum ESPRESSO's PBEsol bands without spin. The p levels are lowered by a fixed U, from linear response in other compounds: 8 eV on O. The d shells have U from linear response and J at 70% of the free atom's: 7.2 and 0.82 eV for Fe1; 7.2 and 0.82 eV for Fe2; 7.2 and 0.82 eV for Fe3; 7.2 and 0.82 eV for Fe4; 7.2 and 0.82 eV for Fe5. The response gave no sound U here, within the time allowed, for Fe1, Fe2, Fe3, Fe4 and Fe5, so the one above is what it usually gives that element in such crystals. r²SCAN's bands were tried first, but the loop didn't settle in two runs.", "The paramagnet is an insulator, with a gap of 3.6 eV, where the bands have none. In their nearest 0.5 eV, the main bodies of states are 4% Fe1 d, 1% Fe2 d, 1% Fe3 d, 10% Fe4 d and 25% Fe5 d on the filled side and 7% Fe1 d, 12% Fe2 d, 23% Fe3 d, 19% Fe4 d and 36% Fe5 d on the empty one.", "Fe1's d shell holds 5.28 electrons with its share of the bonds (6.16 in the bands), and that number fluctuates by ±0.49. Electrons in each orbital, lowest level first (x lies along a, and z at right angles to a and b): t₂g (dz²) 1.03; t₂g 1.03 × 2; eg 1.10 × 2.", "Fe1's moment is 4.74 μB at any instant, as a root mean square along one axis, and 4.71 μB of that lasts rather than being screened. Its d states peak at about −4.6, −2.4 and +2.3 eV from the middle of the gap.", "Fe2's d shell holds 5.31 electrons with its share of the bonds (6.19 in the bands), and that number fluctuates by ±0.52. Electrons in each orbital, lowest level first (x lies along a, and z at right angles to a and b): dxz and dyz 1.03 × 2; dx²−y² and dxy 1.09 × 2; dz² 1.07.", "Fe2's moment is 4.69 μB at any instant, as a root mean square along one axis, and 4.66 μB of that lasts rather than being screened. Its d states peak at about −3.0 and +2.1 eV from the middle of the gap.", "Fe3's d shell holds 5.28 electrons with its share of the bonds (6.15 in the bands), and that number fluctuates by ±0.50. Electrons in each orbital, lowest level first (x lies along a, and z at right angles to a and b): e 1.03 × 2; t₂ 1.07 × 2; t₂ (dz²) 1.07.", "Fe3's moment is 4.73 μB at any instant, as a root mean square along one axis, and 4.70 μB of that lasts rather than being screened. Its d states peak at about −3.3 and +2.3 eV from the middle of the gap.", "Fe4's d shell holds 5.30 electrons with its share of the bonds (6.12 in the bands), and that number fluctuates by ±0.51. Electrons in each orbital, lowest level first (x lies along a, and z at right angles to a and b): t₂g 1.03 × 2; t₂g (dz²) 1.03; eg 1.10 × 2.", "Fe4's moment is 4.71 μB at any instant, as a root mean square along one axis, and 4.69 μB of that lasts rather than being screened. Its d states peak at about −4.2, −2.0, +2.2 and +2.9 eV from the middle of the gap.", "Fe5's d shell holds 5.29 electrons with its share of the bonds (6.16 in the bands), and that number fluctuates by ±0.50. Electrons in each orbital, lowest level first: t₂g 1.03; t₂g 1.03; t₂g 1.03; eg 1.10; eg 1.09.", "Fe5's moment is 4.73 μB at any instant, as a root mean square along one axis, and 4.70 μB of that lasts rather than being screened. Its d states peak at about −4.4, −2.4, +2.3 and +2.9 eV from the middle of the gap. Peaks that lie over 1 eV away are rough, and may merge. A broad band may give none, though it holds many states. The gap is found from a self-energy that is continued from imaginary frequencies, so gaps that differ by under about 0.4 eV may differ only by noise."]}, "run_times": {"this_calculation": ["Quantum ESPRESSO, DFPT@PBEsol linear-response Hubbard U with its ground state, unfinished (64 atoms, 5 perturbed atoms, coarse k- and q-meshes): 14 h on 16 vCPUs (AMD EPYC)."]}}